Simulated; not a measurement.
{"formula": "Sr8PtSi2O14", "space_group": "C2", "property": "piezoelectric response", "method": {"name": "r²SCAN, from the Berry phases and stresses of strained cells, the Born charges and the vibrations at Γ, at 0 K", "program": "dft", "known_error": "In our tests of r²SCAN on three crystals like wurtzite, d₃₃ was 2 to 20% from the measured one, and a soft crystal's coefficients, or those whose electrons' and atoms' parts largely cancel, can be much further off."}, "notes": ["The coefficients are the independent ones of one domain, in Voigt's notation, with x along a and y in the plane of a and b. e is for a held strain, and d for a free crystal.", "The values leave out spin–orbit coupling.", "The remaining notes are on the crystal's structure and ground state.", "In our tests on compounds of Rh, Ir, Pd, Pt or Au with oxygen or a halogen, the gap in r²SCAN was typically 30 to 50% narrower than HSE06's, which may itself be too wide."], "caution": "Some of these results are doubtful; see the notes after them.", "values": {"largest_longitudinal_e_C_per_m2": 0.82, "largest_longitudinal_d_pC_per_N": null, "largest_shear_d_pC_per_N": null, "size_of_hydrostatic_d_pC_per_N": 2.4, "largest_longitudinal_g_mV_m_per_N": 84.4, "largest_thickness_coupling_k2_percent": null, "largest_shear_thickness_coupling_k2_percent": null, "largest_clamped_film_e31f_C_per_m2": 1.15, "largest_harvesting_figure_GPa": 9.2, "e_C_per_m2": {"e14": 0.76, "e16": 0.17, "e21": 0.09, "e22": -0.25, "e23": 0.78, "e25": 0.5, "e34": 0.27, "e36": 0.04}, "d_pC_per_N": null, "elastic_constants_GPa": {"C11": 175, "C12": 65.7, "C13": 64.6, "C22": 148, "C23": 56.3, "C33": 141, "C44": 28.2, "C55": 43.8, "C66": 55.6, "C15": 16.3, "C25": 6.3, "C35": -13.5, "C46": 4.0}}, "structure": {"cell": {"a": 18.93, "b": 5.729, "c": 7.183, "beta": 110.54}, "sites": [["Sr", "4c", 0.0225, 0, 0.8007], ["Sr", "4c", 0.0924, 0.4808, 0.4596], ["Sr", "4c", 0.167, 0.5014, 0.9956], ["Sr", "4c", 0.1852, 0.9958, 0.292], ["Pt", "2a", 0, 0.5003, 0], ["Si", "4c", 0.1712, 0.9787, 0.7063], ["O", "4c", 0.0383, 0.5033, 0.7598], ["O", "4c", 0.0802, 0.261, 0.1414], ["O", "4c", 0.0799, 0.7381, 0.1406], ["O", "4c", 0.0874, 0.0205, 0.541], ["O", "4c", 0.1737, 0.0283, 0.9315], ["O", "4c", 0.1974, 0.7086, 0.6965], ["O", "4c", 0.2302, 0.1551, 0.6565]], "relaxed_in": "r²SCAN", "starting_structure": "a calculated one from the Materials Project"}, "ground_state": {"method": "r²SCAN", "program": "dft", "energy_above_hull_meV_per_atom": 3, "magnetic_order": "none"}, "notes_on_the_results": {"notes": ["Strain coefficients, for a free crystal, as calculated but too unsure to count: d₁₄ = 26.7, d₁₆ = 1.2, d₂₁ = −3.0, d₂₂ = −5.1, d₂₃ = 10.5, d₂₅ = 16.4, d₃₄ = 9.6 and d₃₆ = 0.0 pC/N.", "The longitudinal e is largest in size along (x, y, z) = (0.49, 0.55, 0.68), at +0.82 C/m². Of that, −0.05 comes from the electrons with the atoms held, and +0.87 from the atoms' shifts.", "The coupling k² of a plate's longitudinal thickness vibration is too unsure to count as a result, since a strain or a vibration is so soft that a small error in its stiffness would change it by more than a quarter. A shear thickness vibration's k² is too unsure to count as a result, since a small error in the forces would change it by more than a quarter.", "In a film that its substrate holds in the plane, the transverse coefficient e₃₁,f, which is the charge on its faces for a stretch in the plane, is up to 1.15 C/m² in size, with the film's normal along b. With that normal, e₃₁,f is +1.15 C/m² for a stretch along (x, y, z) = (0.47, 0.00, 0.88), against −0.07 for one across that. Of the +1.15, −0.14 comes from the electrons with the atoms held, and +1.29 from the atoms' shifts. The harvesting figure e₃₁,f²/ε is up to 9.2 GPa, with the normal along b, where the film's relative permittivity is 16.3.", "The strain coefficients d are too unsure to count one by one, since together they would change by more than a quarter with C₁₁, C₂₂, … C₆₆ each 1 GPa stiffer and the vibrations stiffer by their likely error. Most of that change comes from the vibrations, the lowest of which is at 39 cm⁻¹. So stiffened, the largest longitudinal d would be 8.8 pC/N and the largest shear coefficient would be 18.2 pC/N. A plate's largest voltage coefficient g is less sensitive, and is 84.4 mV m/N in size, with the field along (x, y, z) = (0.36, 0.51, 0.78). The hydrostatic coefficient, which is the polarisation that an equal pressure on all sides gives, is less sensitive, and is 2.4 pC/N in size. For a field along the polar axis, in whichever sense gives the larger result, the least of the three principal strain coefficients is −6.9 pC/N.", "Those oversensitive figures came out as follows: the longitudinal k² 3.3%, the shear k² 9.2%, the largest longitudinal d 12.0 pC/N and the largest shear coefficient 27.3 pC/N."]}, "run_times": {"this_property": ["r²SCAN DFPT Γ-point phonons, permittivity and Born charges with their ground state (25 atoms, 48 k-points, further k-points of its own for the field's response): 2.1 min on 16 vCPUs (AMD EPYC).", "r²SCAN single point with Berry-phase polarisation, 9 runs (25 atoms, 100 k-points): 52 to 82 s each on 16 vCPUs (AMD EPYC), summing to 10 min.", "Together these used 3.3 vCPU-hours."]}}